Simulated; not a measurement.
{"title": "Infrared bands before and after a step. First ligand exchange, on hydroxylated monoclinic HfO₂(-111), with 2.3 terminal OH and 2.3 bridging OH per nm²: Hf(OMe)₄ monomer binds at O–H and loses OMe as MeOH", "sort": "first ligand exchange", "process": "Steps of this sort occur in a precursor's half-cycle of atomic layer deposition. These molecules and this surface are one of many combinations that were calculated for comparison, and need not be a working process.", "equation": "O–H* + Hf(OMe)₄ → O–Hf(OMe)₃* + MeOH", "notation": "A star marks what is bound to the surface. OMe is methoxo. Hf(OMe)₄ arrives as a monomer.", "surface": "hydroxylated monoclinic HfO₂(-111), with 2.3 terminal OH and 2.3 bridging OH per nm²", "molecules": ["Hf(OMe)₄, tetramethoxohafnium", "MeOH, methanol"], "series": [{"series": "on several surfaces: Hf(OMe)₄ monomer binds at X–H and loses OMe as MeOH", "what_changes": "the surface", "here": "hydroxylated monoclinic HfO₂(-111), with 2.3 terminal OH and 2.3 bridging OH per nm²"}, {"series": "on hydroxylated monoclinic HfO₂(-111), with 2.3 terminal OH and 2.3 bridging OH per nm²: M(OMe)₄ binds at O–H and loses OMe as MeOH", "what_changes": "the central atom M", "here": "Hf (monomer)"}, {"series": "on hydroxylated monoclinic HfO₂(-111), with 2.3 terminal OH and 2.3 bridging OH per nm²: HfL₄ binds at O–H and loses L as HL", "what_changes": "the ligand L", "here": "OMe (monomer)"}, {"series": "on hydroxylated monoclinic HfO₂(-111), with 2.3 terminal OH and 2.3 bridging OH per nm²: a precursor of Hf binds at O–H and loses OMe as MeOH", "what_changes": "the rest of the precursor", "here": "Hf(OMe)₄ monomer"}, {"series": "on hydroxylated monoclinic HfO₂(-111), with 2.3 terminal OH and 2.3 bridging OH per nm²: Hf(OMe)₄ monomer loses one OMe after another, the first as it arrives from the gas", "what_changes": "the number of ligands already lost", "here": 0}], "method": {"structures": "The slab was cut from the bulk crystal, with 3 trilayers, of which the lowest is held. Water was split on it, at places that were sought with the learned potential PET-MAD and ranked in r²SCAN+rVV10. Its back has the same ending, which is held too. The cell has r²SCAN+rVV10's own lattice constants. A terminal OH can lean over to bridge two Hf at almost no change of energy, so an adsorbate can move it. On the like face of ZrO₂ every OH is bridging. A learned potential (or in a few steps a rule) proposed the step's product, and r²SCAN+rVV10 in our DFT code relaxed it and the surface before the step. Lower forms may exist. The periodic cell is 11.87 by 12.09 Å at 114°, with about 10 Å of vacuum along z. For this record each method relaxed all but the 45 held atoms again, in that same cell, by our quasi-Newton optimiser on VASP's forces, to 0.015 eV/Å unless a doubt says otherwise.", "dft": "Plane-wave PAW DFT in VASP 6.6.1, with a cutoff of 520 eV, the Γ point alone, Gaussian smearing of 0.01 eV, a dipole correction, and no spin unless a note says so. A value is r²SCAN+rVV10's unless it names another method.", "vibrations": "Each method's force constants are from central differences of its forces, at ±0.03 Å, or ±0.015 Å for an H on C, N, O, F or another H. Only the atoms whose positions are listed move: the added and the reacting groups, some other groups whose bond to H the step stretches, shortens or turns, and some of the atoms that hold them. The others are held in place, and atoms that a translation of the slab relates share their constants.", "bands": "A band gathers nearby modes with one assignment, and gives their summed intensity and their mean wavenumber, weighted by the intensities of r²SCAN+rVV10's modes. Another method's modes, and those with every moving H replaced by D, are matched by overlap, and left out where that is poor. Modes under 300 cm⁻¹ aren't given, nor the slab's own, nor most that are dark because like groups move out of phase. A band's coupling is the kinetic energy that the held neighbours would have as free masses, as a share of its own. It's stated from 4%, where the band is less sure, and the band is left out from 8%, or from 30% for a ligand's own motion. Some that are given still lie among the slab's own phonons, and would mix with them.", "assignments": "Our code makes the assignments, by each bond's share of the potential energy and the bends' kinetic energies. Shares are rough for bends, and for bonds in a ring or a bridge, so a name with a share under half is unsure too. “On” lists a group's bonded neighbours, and a dash says nothing of a bond's order. Symmetric and antisymmetric compare a bridge's bonds to like atoms, and otherwise the like bonds of the atom that is named first. A skeletal bend changes the directions of the named atom's bonds to heavy atoms. Its share is scaled down above 1100 cm⁻¹, where such motion is mostly recoil. A group is called hydrogen-bonded if its H points towards a C, N, O or F within 2.2 Å, and weakly so within 2.6 Å. Those limits are 2.3 and 2.9 Å for a heavier chalcogen or halogen, and 1.8 and 2.05 Å for a hydride. A force constant is the Cartesian one between the bond's two atoms, along the bond, and not a valence one.", "intensities": "An intensity is the usual double-harmonic one, per mole of cells, for only the named directions of the field. The normal one is from the slope of the whole cell's dipole, so it includes the slab's screening, and is that for a field in the vacuum. That slope is found from the forces in fields of ±0.1 V/Å in PBEsol, and otherwise from the displacements. The in-plane one sums both directions, from PBEsol's Born charges by perturbation theory, with no dipole correction. These are rough on so few k-points, and what their sum misses zero by is taken off the slab's own heavy atoms. ", "anharmonicity": "“With anharmonicity” is an estimate for stretches of H, which takes each bond as a Morse oscillator whose exponent is from DFT's forces at ±0.06 Å, with one exponent for all of a carbon's H. It's rough for hydrogen-bonded groups."}, "known_errors": ["Against 27 measured bands of groups on oxides and nitrides, mostly as powders or films, r²SCAN+rVV10's wavenumbers (with anharmonicity for stretches of H, and otherwise harmonic) are a median 1.5% off, or 27 cm⁻¹, with 11 too high. 25 are within 6%, and the worst is 9% off. Of 24 differences of 20 cm⁻¹ or more between like bands, 19 have the right sign, and their median error is 60%. 2 more measured bands couldn't be matched with a calculated one. 1 hadn't finished, and couldn't turn the verdict. That missed our marks, which were a median of 2.5%, nine in ten within 6%, four signs in five, and differences to 50%.", "Intensities weren't checked on surfaces. In 21 measured bands of 8 small gases, r²SCAN+rVV10's are a median 18% off, and lie between 0.7 and 1.6 times the measured ones, which are themselves unsure by 10 to 20%.", "The former's intensities of over 10 km/mol changed by a median of under 1% (at most 87%).", "The former's intensities of over 10 km/mol changed by a median 3% (at most 25%).", "Wavenumbers are unscaled, and are for this one structure at rest, with its periodic images moving in phase. Overtones, Fermi resonances, line widths, temperature, other conformers and sites, and coupling to groups that are held are all left out."], "before_the_step": {"moving_atoms": "HfH₃O₄", "modes_given": "10 of 24", "bands": [{"assignment": "O–H stretch of OH on Hf", "at": "O121", "modes": 1, "harmonic_per_cm": {"r²SCAN+rVV10": 3809, "rev-vdW-DF2": 3684, "PBEsol": 3704}, "with_anharmonicity_per_cm": 3623, "harmonic_with_D_per_cm": 2772, "bond_Å": {"r²SCAN+rVV10": 0.961, "rev-vdW-DF2": 0.972, "PBEsol": 0.972}, "force_constant_eV_per_Å2": 49.7}, {"assignment": "O–H stretch of hydrogen-bonded OH on two Hf", "at": "O115 O116", "modes": 2, "harmonic_per_cm": {"r²SCAN+rVV10": 3110, "rev-vdW-DF2": 2947, "PBEsol": 2684}, "with_anharmonicity_per_cm": 2811, "harmonic_with_D_per_cm": 2269, "bond_Å": {"r²SCAN+rVV10": 0.997, "rev-vdW-DF2": 1.012, "PBEsol": 1.03}, "force_constant_eV_per_Å2": 34.0, "hydrogen_bond": "1.73 Å from H to O"}, {"assignment": "bend of OH on two Hf", "at": "O115 O116", "modes": 2, "harmonic_per_cm": {"r²SCAN+rVV10": 1084, "rev-vdW-DF2": 1075, "PBEsol": 1139}, "range_per_cm": [1081, 1089], "harmonic_with_D_per_cm": 786, "normal_intensity_km_per_mol": {"r²SCAN+rVV10": 2.0, "rev-vdW-DF2": 1.4, "PBEsol": 0.7}}, {"assignment": "bend of OH on two Hf", "at": "O115 O116", "modes": 2, "harmonic_per_cm": {"r²SCAN+rVV10": 936, "rev-vdW-DF2": 939, "PBEsol": 1015}, "range_per_cm": [923, 943], "harmonic_with_D_per_cm": 679}, {"assignment": "bend of OH on Hf", "at": "O121", "share_percent": 79, "modes": 1, "harmonic_per_cm": {"r²SCAN+rVV10": 693, "rev-vdW-DF2": 682, "PBEsol": 689}}, {"assignment": "torsion of OH on Hf", "at": "O121", "share_percent": 63, "mixed_with": "motion of the slab's own bonds (24%)", "coupling_percent": 5, "modes": 1, "harmonic_per_cm": {"r²SCAN+rVV10": 552, "rev-vdW-DF2": 544, "PBEsol": 553}}, {"assignment": "Hf–O stretch of OH on Hf", "at": "O121", "coupling_percent": 4, "modes": 1, "harmonic_per_cm": {"r²SCAN+rVV10": 540, "rev-vdW-DF2": 517, "PBEsol": 513}, "bond_Å": {"r²SCAN+rVV10": 2.037, "rev-vdW-DF2": 2.05, "PBEsol": 2.049}, "force_constant_eV_per_Å2": 12.6}], "strongest_left_out_for_their_coupling": ["antisymmetric Hf–O stretch of OH on two Hf", "symmetric Hf–O stretch of OH on two Hf", "Hf–O stretch of OH on two Hf"], "positions_Å": "Hf97 -3.62 9.28 13.55; O109 -1.55 8.93 14.15; O115 -5.19 6.40 14.84; O116 1.07 10.07 14.84; H118 -4.68 7.15 15.24; H119 1.59 10.83 15.24; O121 -3.91 8.69 15.47; H124 -3.13 8.65 16.02"}, "after_the_step": {"moving_atoms": "Hf₄C₃H₁₁O₇", "modes_given": "41 of 75", "bands": [{"assignment": "O–H stretch of hydrogen-bonded OH on two Hf", "at": "O115", "modes": 1, "harmonic_per_cm": {"r²SCAN+rVV10": 3475, "rev-vdW-DF2": 3319, "PBEsol": 3221}, "with_anharmonicity_per_cm": 3244, "harmonic_with_D_per_cm": 2531, "bond_Å": {"r²SCAN+rVV10": 0.979, "rev-vdW-DF2": 0.991, "PBEsol": 0.998}, "force_constant_eV_per_Å2": 41.7, "hydrogen_bond": "1.97 Å from H to O"}, {"assignment": "O–H stretch of hydrogen-bonded OH on two Hf", "at": "O116", "modes": 1, "harmonic_per_cm": {"r²SCAN+rVV10": 3258, "rev-vdW-DF2": 3098, "PBEsol": 2844}, "with_anharmonicity_per_cm": 2985, "harmonic_with_D_per_cm": 2375, "bond_Å": {"r²SCAN+rVV10": 0.989, "rev-vdW-DF2": 1.003, "PBEsol": 1.019}, "force_constant_eV_per_Å2": 37.0, "hydrogen_bond": "1.79 Å from H to O"}, {"assignment": "antisymmetric C–H stretch of CH₃ on O", "at": "C128 C138 C143", "modes": 6, "harmonic_per_cm": {"r²SCAN+rVV10": 3060, "rev-vdW-DF2": 2977, "PBEsol": 2983}, "range_per_cm": [3033, 3093], "by_field_per_cm": {"normal": 3079, "in_plane": 3057}, "with_anharmonicity_per_cm": 2928, "harmonic_with_D_per_cm": 2270, "normal_intensity_km_per_mol": {"r²SCAN+rVV10": 17, "rev-vdW-DF2": 17, "PBEsol": 13}, "in_plane_intensity_km_per_mol": {"PBEsol": 120}, "bond_Å": {"r²SCAN+rVV10": 1.095, "rev-vdW-DF2": 1.103, "PBEsol": 1.106}, "force_constant_eV_per_Å2": 29.3}, {"assignment": "symmetric C–H stretch of CH₃ on O", "at": "C128 C138 C143", "modes": 3, "harmonic_per_cm": {"r²SCAN+rVV10": 2983, "rev-vdW-DF2": 2907, "PBEsol": 2907}, "range_per_cm": [2971, 2995], "by_field_per_cm": {"normal": 2978, "in_plane": 2994}, "with_anharmonicity_per_cm": 2850, "harmonic_with_D_per_cm": 2135, "normal_intensity_km_per_mol": {"r²SCAN+rVV10": 130, "rev-vdW-DF2": 120, "PBEsol": 130}, "in_plane_intensity_km_per_mol": {"PBEsol": 46}, "bond_Å": {"r²SCAN+rVV10": 1.095, "rev-vdW-DF2": 1.103, "PBEsol": 1.106}, "force_constant_eV_per_Å2": 29.3}, {"assignment": "antisymmetric deformation of CH₃ on O", "at": "C128 C138 C143", "modes": 6, "harmonic_per_cm": {"r²SCAN+rVV10": 1490, "rev-vdW-DF2": 1445, "PBEsol": 1425}, "range_per_cm": [1480, 1506], "harmonic_with_D_per_cm": 1074, "normal_intensity_km_per_mol": {"r²SCAN+rVV10": 3.7, "rev-vdW-DF2": 3.4, "PBEsol": 4.5}, "in_plane_intensity_km_per_mol": {"PBEsol": 13}}, {"assignment": "umbrella of CH₃ on O", "at": "C128 C138 C143", "modes": 3, "harmonic_per_cm": {"r²SCAN+rVV10": 1458, "rev-vdW-DF2": 1414, "PBEsol": 1391}, "range_per_cm": [1454, 1473], "harmonic_with_D_per_cm": 1099, "normal_intensity_km_per_mol": {"r²SCAN+rVV10": 2.5, "rev-vdW-DF2": 2.2, "PBEsol": 1.9}, "in_plane_intensity_km_per_mol": {"PBEsol": 8.9}}, {"assignment": "O–C stretch of CH₃ on O", "at": "C138", "share_percent": 62, "mixed_with": "rock of CH₃ on O (20%)", "modes": 1, "harmonic_per_cm": {"r²SCAN+rVV10": 1201, "rev-vdW-DF2": 1171, "PBEsol": 1202}, "harmonic_with_D_per_cm": 1198, "normal_intensity_km_per_mol": {"r²SCAN+rVV10": 250, "rev-vdW-DF2": 300, "PBEsol": 300}, "in_plane_intensity_km_per_mol": {"PBEsol": 0.4}, "bond_Å": {"r²SCAN+rVV10": 1.395, "rev-vdW-DF2": 1.4, "PBEsol": 1.392}, "force_constant_eV_per_Å2": 23.5}, {"assignment": "rock of CH₃ on O", "at": "C128 C138 C143", "modes": 6, "harmonic_per_cm": {"r²SCAN+rVV10": 1197, "rev-vdW-DF2": 1159, "PBEsol": 1148}, "range_per_cm": [1176, 1199], "harmonic_with_D_per_cm": 931, "normal_intensity_km_per_mol": {"r²SCAN+rVV10": 77, "rev-vdW-DF2": 8.0, "PBEsol": 1.1}, "in_plane_intensity_km_per_mol": {"PBEsol": 8.0}}, {"assignment": "O–C stretch of CH₃ on O", "at": "C128 C143", "modes": 2, "harmonic_per_cm": {"r²SCAN+rVV10": 1047, "rev-vdW-DF2": 1016, "PBEsol": 1054}, "range_per_cm": [1044, 1056], "by_field_per_cm": {"normal": 1055, "in_plane": 1046}, "harmonic_with_D_per_cm": 1030, "normal_intensity_km_per_mol": {"r²SCAN+rVV10": 25, "rev-vdW-DF2": 21, "PBEsol": 21}, "in_plane_intensity_km_per_mol": {"PBEsol": 310}, "bond_Å": {"r²SCAN+rVV10": 1.432, "rev-vdW-DF2": 1.438, "PBEsol": 1.427}, "force_constant_eV_per_Å2": 19.2}, {"assignment": "bend of OH on two Hf", "at": "O116", "modes": 1, "harmonic_per_cm": {"r²SCAN+rVV10": 1026, "rev-vdW-DF2": 1021, "PBEsol": 1090}, "harmonic_with_D_per_cm": 750, "normal_intensity_km_per_mol": {"r²SCAN+rVV10": 1.4, "rev-vdW-DF2": 2.5, "PBEsol": 2.5}}, {"assignment": "bend of OH on two Hf", "at": "O115", "modes": 1, "harmonic_per_cm": {"r²SCAN+rVV10": 960, "rev-vdW-DF2": 954, "PBEsol": 986}, "harmonic_with_D_per_cm": 695, "normal_intensity_km_per_mol": {"r²SCAN+rVV10": 0.6, "rev-vdW-DF2": 0.5, "PBEsol": 0.5}}, {"assignment": "bend of OH on two Hf", "at": "O116", "modes": 1, "harmonic_per_cm": {"r²SCAN+rVV10": 849, "rev-vdW-DF2": 853, "PBEsol": 943}, "harmonic_with_D_per_cm": 614}, {"assignment": "bend of OH on two Hf", "at": "O115", "share_percent": 73, "mixed_with": "antisymmetric Hf–O stretch of O on two Hf (18%)", "modes": 1, "harmonic_per_cm": {"r²SCAN+rVV10": 772, "rev-vdW-DF2": 779, "PBEsol": 818}}, {"assignment": "antisymmetric Hf–O stretch of O on two Hf", "at": "O121", "share_percent": 70, "modes": 1, "harmonic_per_cm": {"r²SCAN+rVV10": 700, "rev-vdW-DF2": 682, "PBEsol": 690}, "bond_Å": {"r²SCAN+rVV10": 1.927, "rev-vdW-DF2": 1.938, "PBEsol": 1.932}, "force_constant_eV_per_Å2": 21.3}, {"assignment": "Hf–O stretch of O on two Hf", "at": "O121", "share_percent": 58, "mixed_with": "antisymmetric Hf–O stretch of O on four Hf (30%)", "modes": 1, "harmonic_per_cm": {"r²SCAN+rVV10": 547, "rev-vdW-DF2": 529, "PBEsol": 530}, "harmonic_with_D_per_cm": 534, "bond_Å": {"r²SCAN+rVV10": 2.052, "rev-vdW-DF2": 2.066, "PBEsol": 2.057}, "force_constant_eV_per_Å2": 8.8}, {"assignment": "Hf–O stretch of OH on two Hf", "at": "O116", "share_percent": 43, "mixed_with": "antisymmetric Hf–O stretch of O on four Hf (21%); antisymmetric Hf–O stretch of O on C and two Hf (17%)", "coupling_percent": 6, "modes": 1, "harmonic_per_cm": {"r²SCAN+rVV10": 507, "rev-vdW-DF2": 493, "PBEsol": 496}, "harmonic_with_D_per_cm": 493, "bond_Å": {"r²SCAN+rVV10": 2.104, "rev-vdW-DF2": 2.111, "PBEsol": 2.097}, "force_constant_eV_per_Å2": 7.1}, {"assignment": "Hf–O stretch of O on C and Hf", "at": "O139", "share_percent": 45, "mixed_with": "antisymmetric Hf–O stretch of O on C and two Hf (19%)", "modes": 1, "harmonic_per_cm": {"r²SCAN+rVV10": 488, "rev-vdW-DF2": 471, "PBEsol": 476}, "harmonic_with_D_per_cm": 471, "bond_Å": {"r²SCAN+rVV10": 1.936, "rev-vdW-DF2": 1.943, "PBEsol": 1.936}, "force_constant_eV_per_Å2": 21.4}, {"assignment": "antisymmetric Hf–O stretch of O on C and two Hf", "at": "O129 O144", "share_percent": 40, "mixed_with": "symmetric Hf–O stretch of OH on two Hf (27%)", "coupling_percent": 5, "modes": 1, "harmonic_per_cm": {"r²SCAN+rVV10": 483, "rev-vdW-DF2": 467, "PBEsol": 473}, "harmonic_with_D_per_cm": 467, "bond_Å": {"r²SCAN+rVV10": 2.064, "rev-vdW-DF2": 2.073, "PBEsol": 2.061}, "force_constant_eV_per_Å2": 11.3}, {"assignment": "antisymmetric Hf–O stretch of O on four Hf", "at": "O109", "share_percent": 30, "mixed_with": "symmetric Hf–O stretch of OH on two Hf (21%); Hf–O stretch of O on C and Hf (20%)", "coupling_percent": 7, "modes": 1, "harmonic_per_cm": {"r²SCAN+rVV10": 469, "rev-vdW-DF2": 451, "PBEsol": 457}, "harmonic_with_D_per_cm": 452, "bond_Å": {"r²SCAN+rVV10": 2.141, "rev-vdW-DF2": 2.156, "PBEsol": 2.141}, "force_constant_eV_per_Å2": 4.8}], "strongest_left_out_for_their_coupling": ["antisymmetric Hf–O stretch of O on four Hf", "antisymmetric Hf–O stretch of OH on two Hf", "symmetric Hf–O stretch of OH on two Hf"]}, "difference_spectrum": {"about": "r²SCAN+rVV10's harmonic spectrum of the moving groups alone, after the step less before, for a field along the normal, with Gaussian lines 20 cm⁻¹ wide at half height. These are its largest peaks above 1130 cm⁻¹ that come from the bands given, each as the km/mol of one line of the same height. A band that only shifts makes a loss beside a gain, though one of the two can be too low or too weak to be listed. Gases aren't included. Nor are any groups that were held, whose intensities can change by as much or more, as an adsorbate screens or turns them.", "peaks": [{"per_cm": 3809, "mostly": "O–H stretch of OH on Hf"}, {"per_cm": 3475, "mostly": "O–H stretch of hydrogen-bonded OH on two Hf"}, {"per_cm": 3258, "mostly": "O–H stretch of hydrogen-bonded OH on two Hf"}, {"per_cm": 3111, "mostly": "O–H stretch of hydrogen-bonded OH on two Hf"}, {"per_cm": 3078, "mostly": "antisymmetric C–H stretch of CH₃ on O"}, {"per_cm": 2993, "gain": 39, "mostly": "symmetric C–H stretch of CH₃ on O"}, {"per_cm": 2971, "gain": 95, "mostly": "symmetric C–H stretch of CH₃ on O"}, {"per_cm": 1498, "gain": 2.6, "mostly": "antisymmetric deformation of CH₃ on O"}, {"per_cm": 1476, "gain": 2.3, "mostly": "umbrella of CH₃ on O"}, {"per_cm": 1201, "gain": 320, "mostly": "O–C stretch of CH₃ on O"}], "held_groups": "By PBEsol's forces in fields of ±0.1 V/Å, and with each bond as a local mode, the held bonds' stretches' summed normal intensity goes from 62 to 31 km/mol for 3 O–H."}, "run_times": ["r²SCAN+rVV10 relaxation in VASP, after a rough warm-up in PBEsol, 3 runs (126 to 141 atoms): 1,582 to 7,788 s each on 32 vCPUs (AMD EPYC).", "r²SCAN+rVV10 force constants and dipole derivatives by finite differences in VASP, after a rough warm-up in PBEsol, 12 runs (126 to 141 atoms): 2,249 to 13,862 s each on 32 vCPUs (AMD EPYC, Intel Xeon).", "rev-vdW-DF2 relaxation in VASP, after a rough warm-up in PBEsol, 2 runs (126 atoms): 1,130 to 11,230 s each on 16 vCPUs (AMD EPYC).", "rev-vdW-DF2 force constants and dipole derivatives by finite differences in VASP, after a rough warm-up in PBEsol, 4 runs (126 atoms): 1,731 to 4,114 s each on 16 vCPUs (AMD EPYC, Intel Xeon).", "PBEsol relaxation in VASP, after a rough warm-up in PBEsol, 3 runs (126 to 141 atoms): 1,282 to 9,622 s each on 16 vCPUs (AMD EPYC).", "PBEsol force constants and dipole derivatives by finite differences in VASP, after a rough warm-up in PBEsol, 8 runs (126 to 141 atoms): 1,556 to 9,314 s each on 16 vCPUs (AMD EPYC).", "PBEsol Born charges by perturbation theory in VASP, after a rough warm-up in PBEsol, 2 runs (126 to 141 atoms): 9,593 to 14,003 s each on 16 vCPUs (AMD EPYC).", "PBEsol forces in two fields along the normal in VASP, after a rough warm-up in PBEsol, 2 runs (126 to 141 atoms): 695 to 1,139 s each on 16 vCPUs (AMD EPYC).", "rev-vdW-DF2 relaxation in VASP, after a rough warm-up in PBEsol (141 atoms): 1,765 s on 32 vCPUs (AMD EPYC).", "rev-vdW-DF2 force constants and dipole derivatives by finite differences in VASP, after a rough warm-up in PBEsol, 4 runs (141 atoms): 3,003 to 8,595 s each on 32 vCPUs (AMD EPYC, Intel Xeon)."]}